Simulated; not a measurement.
{"reaction": "Sc(Me-amd)3 → Sc(Me-amd)2 + Me-amd", "what": "Loss of Me-amd from tris(N,N'-dimethylacetamidinato)scandium as a radical, in the gas", "ligands": {"Me-amd": "N,N'-dimethylacetamidinato"}, "about": "Each species is calculated as one uncharged molecule in vacuum, in its lowest form found, whatever its form in a real solid, liquid or vapour. Molecules are chosen to fill series, and some have never been made.", "series": ["Loss of Me-amd from M(Me-amd)3 as a radical, in the gas", "Loss of X from ScX3 as a radical, in the gas"], "method": {"program": "The DFT code, in Gaussian basis sets, with all electrons and scalar relativity (X2C).", "structures": "Shapes, conformers and spins were searched with the learned potential OrbMol-v2. The lowest few of each spin were then relaxed in PBE0-D3(BJ), which also gave the harmonic vibrations. That used x2c-TZVPPall on C and H, and the energies' basis on other atoms.", "energies": "Single points on those structures, each with a search for lower electronic states, in x2c-TZVPPall (quadruple zeta from K on) with added diffuse functions, and with no counterpoise correction. Open shells are unrestricted, and so is a singlet where that lowers it. Each species has the spin that is lowest in ωB97M-V, which is the main method. ωB97M(2) is a double hybrid. Its second-order term can fail badly for a partly filled d shell, above all in the first row.", "thermal_terms": "An ideal gas at 1 bar, of rigid rotors with PBE0-D3(BJ)'s unscaled harmonic vibrations. The entropy of modes under about 100 cm⁻¹ is damped by Grimme's formula. Only one conformer counts, so entropies and free energies of floppy molecules are rough. All the methods share these terms, and the spin–orbit shift.", "charges_and_bond_orders": "Intrinsic charges and spin populations come from the DFT code's own form of intrinsic atomic orbitals, and bond orders are Wiberg–Mayer indices in similar orbitals.", "spin_orbit_coupling": "Only degenerate radicals' first-order lowering is counted, from their PBE0 orbitals, or for a free atom from the DFT code's built-in PBE atom."}, "check_against_measurements": "This reaction counts as unchecked, as the check had too few cases like it. On 30 measured transition metals' bond enthalpies (nearly all to F, Cl or methyl, and none of them to Zr or Hf), ωB97M-V is off by a mean of 18 kJ/mol (4.8%), and passes the marks that were set beforehand.", "check_of_the_search": "Of 139 random reactions that were searched again, with 2.5 times the effort and other random starts, 0 of 263 species and 2 of 32 saddles came out over 4 kJ/mol lower. The largest fall in a barrier was 41 kJ/mol (13%). The reaction enthalpies moved by a mean of 0.1 kJ/mol (0.04%). That leaves out 1 whose repeat hadn't ended.", "products_less_reactants": {"enthalpy_at_298_K_kJ_per_mol": {"ωB97M-V": 453.5, "PBE0-D3(BJ)": 436.9, "r²SCAN-D4": 431.1, "ωB97M(2)": 465.8}, "agreement": "The 4 values agree on its sign. They span 35 kJ/mol, or 8% of ωB97M-V's.", "its_parts_kJ_per_mol": {"ωB97M-V electronic energy": 463.8, "spin–orbit shift": 0.0, "PBE0-D3(BJ) zero-point energy": -9.4, "heating to 298 K": -0.9}, "PBE0-D3(BJ)_entropy_at_298_K_J_per_mol_K": 198, "ωB97M-V_Gibbs_energy_at_1_bar_kJ_per_mol": {"298 K": 394, "500 K": 352, "700 K": 310}, "D3(BJ)_dispersion's_part_of_PBE0's_value_kJ_per_mol": 27.9}, "the_broken_bond_in_PBE0-D3(BJ)": {"ligand": "Me-amd", "binds": "by 2 of its 2 possible donor atoms", "distances_Å": {"Sc–N": [2.183, 2.194]}, "sum_of_those_bonds'_orders": 0.85, "ligand's_intrinsic_charge_e": -0.46, "ligand's_Bader_charge_e": -0.7, "electronic_energy_to_part_the_unrelaxed_fragments_kJ_per_mol": 501, "their_relaxation_afterwards_kJ_per_mol": {"the rest": -31, "the ligand": -23}}, "ceilings_on_the_rate": {"method": "A rough ceiling, as no path was searched: the equilibrium constant, times the rate at which the two products would rejoin if every collision of hard spheres 5 Å across did so, and at most kT/h. A barrier to rejoining, a change of spin or the need to line up makes the real rate lower, perhaps by powers of ten. It's the forward rate alone, in the high-pressure limit, so a small molecule at a reactor's pressure can be far slower, and a surface far faster. The rates aren't checked against measurements, and an error of 10 kJ/mol changes one 8-fold at 300 °C. The methods share their entropies, whose error can be tenfold too, and isn't in the spread.", "200 °C": {"log10_of_the_rate_per_s": {"ωB97M-V": -29.8, "PBE0-D3(BJ)": -28.0, "r²SCAN-D4": -27.3, "ωB97M(2)": -31.1}, "spread_across_methods_in_powers_of_ten": 3.8, "in_ωB97M-V": {"set_by": "the products' parting", "ΔH_kJ_per_mol": 452, "log10_of_the_prefactor_of_exp(−ΔH/RT)_per_s": 20.1}}, "300 °C": {"log10_of_the_rate_per_s": {"ωB97M-V": -21.0, "PBE0-D3(BJ)": -19.5, "r²SCAN-D4": -19.0, "ωB97M(2)": -22.1}, "spread_across_methods_in_powers_of_ten": 3.2, "in_ωB97M-V": {"set_by": "the products' parting", "ΔH_kJ_per_mol": 450, "log10_of_the_prefactor_of_exp(−ΔH/RT)_per_s": 20.0}}, "400 °C": {"log10_of_the_rate_per_s": {"ωB97M-V": -14.9, "PBE0-D3(BJ)": -13.6, "r²SCAN-D4": -13.1, "ωB97M(2)": -15.8}, "spread_across_methods_in_powers_of_ten": 2.7, "in_ωB97M-V": {"set_by": "the products' parting", "ΔH_kJ_per_mol": 449, "log10_of_the_prefactor_of_exp(−ΔH/RT)_per_s": 20.0}}}, "species": [{"species": "Sc(Me-amd)3", "name": "tris(N,N'-dimethylacetamidinato)scandium", "formula": "C12H27N6Sc", "spin": "singlet", "starts_relaxed": {"by the learned potential": 32, "by DFT, until clearly higher": 1}, "in_PBE0-D3(BJ)": {"bonds_to_the_centre": [{"ligand": "Me-amd", "count": 3, "binds": "by 2 of its 2 possible donor atoms", "distances_Å": {"Sc–N": [2.183, 2.194]}, "sum_of_those_bonds'_orders": 0.85, "ligand's_intrinsic_charge_e": -0.46}], "angles_degrees": {"N–Sc–N": [61, 98, 102, 105, 151]}, "centre's_charge_e": {"intrinsic": 1.36, "Bader": 2.1}, "dipole_moment_D": 0.64, "highest_filled_level_eV": -5.42, "orbital_gap_eV": 5.12, "zero_point_energy_kJ_per_mol": 1029.7, "entropy_at_298_K_J_per_mol_K": 741, "strongest_harmonic_infrared_bands_[cm⁻¹,km/mol]": [[388, 316], [1256, 402], [1605, 1006], [2980, 722], [3025, 275]], "atoms_Å": "Sc 0.000 0.000 0.000; C 2.183 0.463 -2.633; N 1.615 -0.163 -1.476; C 2.329 -0.922 -0.660; C 3.779 -1.242 -0.870; N 1.662 -1.357 0.400; C 2.306 -2.131 1.420; H 3.015 1.140 -2.400; H 1.412 1.059 -3.123; H 2.546 -0.261 -3.375; H 3.958 -2.306 -0.714; H 4.385 -0.703 -0.137; H 4.118 -0.966 -1.865; H 3.191 -1.637 1.844; H 1.605 -2.291 2.240; H 2.623 -3.121 1.066; C 1.188 3.180 0.623; N 0.607 1.902 0.909; C -0.199 1.705 1.940; C -0.562 2.767 2.934; N -0.701 0.480 2.011; C -1.648 0.120 3.025; H 1.862 3.530 1.416; H 0.443 3.970 0.452; H 1.784 3.100 -0.286; H -0.466 2.383 3.950; H -1.608 3.056 2.799; H 0.056 3.655 2.829; H -2.000 -0.895 2.837; H -2.532 0.771 3.043; H -1.214 0.131 4.034; C -1.907 1.895 -2.165; N -1.557 0.781 -1.333; C -2.036 -0.435 -1.541; C -3.013 -0.775 -2.626; N -1.548 -1.358 -0.724; C -1.906 -2.739 -0.860; H -2.976 2.141 -2.122; H -1.365 2.776 -1.818; H -1.645 1.750 -3.222; H -3.819 -1.394 -2.229; H -3.441 0.113 -3.085; H -2.513 -1.359 -3.403; H -1.317 -3.329 -0.158; H -2.965 -2.927 -0.634; H -1.711 -3.140 -1.864"}}, {"species": "Sc(Me-amd)2", "name": "bis(N,N'-dimethylacetamidinato)scandium", "formula": "C8H18N4Sc", "spin": "doublet", "⟨S²⟩_in_ωB97M-V": 0.75, "starts_relaxed": {"by the learned potential": 32, "by DFT, until clearly higher": 2}, "in_PBE0-D3(BJ)": {"bonds_to_the_centre": [{"ligand": "Me-amd", "count": 2, "binds": "by 2 of its 2 possible donor atoms", "distances_Å": {"Sc–N": [2.173, 2.176]}, "sum_of_those_bonds'_orders": 0.83, "ligand's_intrinsic_charge_e": -0.47}], "angles_degrees": {"N–Sc–N": [62, 118, 179]}, "centre's_charge_e": {"intrinsic": 0.94, "Bader": 1.55}, "centre's_intrinsic_spin_population": 1.01, "dipole_moment_D": 0.01, "highest_filled_level_eV": -3.12, "orbital_gap_eV": 2.64, "zero_point_energy_kJ_per_mol": 686.2, "entropy_at_298_K_J_per_mol_K": 578, "strongest_harmonic_infrared_bands_[cm⁻¹,km/mol]": [[383, 177], [1259, 260], [1434, 248], [1582, 797], [2988, 466]], "atoms_Å": "Sc 0.000 0.000 0.000; C -1.316 -2.061 2.462; N -0.621 -0.965 1.849; C -0.026 -0.024 2.572; C -0.025 -0.008 4.071; N 0.585 0.929 1.875; C 1.258 2.006 2.543; H -2.164 -1.740 3.080; H -0.665 -2.686 3.087; H -1.719 -2.705 1.680; H 1.002 -0.025 4.441; H -0.564 -0.850 4.495; H -0.477 0.918 4.432; H 2.080 1.664 3.185; H 0.585 2.609 3.167; H 1.689 2.675 1.798; C 1.400 2.012 -2.457; N 0.656 0.946 -1.847; C 0.028 0.029 -2.571; C 0.024 0.018 -4.071; N -0.616 -0.905 -1.877; C -1.339 -1.946 -2.548; H 1.829 2.636 -1.673; H 0.778 2.665 -3.082; H 2.234 1.655 -3.074; H 0.595 0.840 -4.493; H 0.438 -0.924 -4.436; H -1.003 0.077 -4.439; H -2.151 -1.564 -3.181; H -1.793 -2.602 -1.805; H -0.698 -2.572 -3.183"}}, {"species": "Me-amd", "name": "the neutral radical of the N,N'-dimethylacetamidinato ligand", "formula": "C4H9N2", "smiles": "C[N]C(C)=NC", "spin": "doublet", "⟨S²⟩_in_ωB97M-V": 0.786}], "run_times": ["search over shapes, conformers and spins, with the learned potential OrbMol-v2, 3 runs (15 to 46 atoms): 58 to 658 s each on 4 vCPUs (AMD EPYC).", "PBE0-D3(BJ) relaxations and vibrations, in the DFT code, 2 runs (31 to 46 atoms): 1,238 to 1,270 s each on 16 vCPUs (AMD EPYC).", "single points in four functionals, with PBE0's charges and bond orders, in the DFT code, 2 runs (31 to 46 atoms): 580 to 587 s each on 16 vCPUs (AMD EPYC).", "PBE0-D3(BJ) relaxations and vibrations, in the DFT code (15 atoms): 69 s on 4 vCPUs (AMD EPYC).", "single points in four functionals, with PBE0's charges and bond orders, in the DFT code (15 atoms): 68 s on 4 vCPUs (AMD EPYC).", "PBE0-D3(BJ) single points of the two unrelaxed fragments, in the DFT code (31 atoms): 48 s on 16 vCPUs (AMD EPYC)."]}